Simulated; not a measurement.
{"formula": "IrIn5", "space_group": "Pmma", "property": "plasma frequency and Fermi velocity", "method": {"name": "r²SCAN", "program": "The DFT code and BoltzTraP2 26.3.1", "known_error": "In our tests on 28 metals, its plasma frequencies missed the measured ones by 13% in the median and were mostly too high, most of all in the magnets Fe and FeSn, at 1.7 and 2.6 times the measured."}, "notes": ["BoltzTraP2 interpolated the bands from 340 irreducible k-points. The sums over the Fermi surface are at 300 K, without spin–orbit coupling. The plasma frequency is Drude's, unscreened. All electrons are taken to have one mean free path λ, which isn't calculated. Correlations that make electrons heavier are left out."], "values": {"plasma_frequency_eV": 4.72, "rms_fermi_velocity_1e5_m_per_s": 7.68, "resistivity_times_mean_free_path_1e-16_ohm_m2": 17.8, "lowest_plasma_frequency_eV": 3.56, "highest_plasma_frequency_eV": 5.42, "resistivity_times_mean_free_path_along_best_axis_1e-16_ohm_m2": 13.7, "resistivity_times_mean_free_path_along_worst_axis_1e-16_ohm_m2": 30.2}, "structure": {"cell": {"a": 8.874, "b": 4.182, "c": 7.378}, "sites": [["Ir", "2e", 0.25, 0, 0.1987], ["In", "2a", 0, 0, 0], ["In", "2e", 0.25, 0, 0.5704], ["In", "2f", 0.25, 0.5, 0.9102], ["In", "4j", 0.06, 0.5, 0.3139]], "relaxed_in": "r²SCAN", "starting_structure": "a calculated one from the Alexandria database"}, "ground_state": {"method": "r²SCAN", "program": "dft", "energy_above_hull_meV_per_atom": 16, "magnetic_order": "none"}, "notes_on_the_results": {"notes": ["The plasma frequency is 5.42 eV along b, 4.97 along c and 3.56 along a, with a root mean square of 4.72. On their own k-mesh, these sums have 0.33 states per eV and atom at the Fermi level.", "The resistivity times λ is 13.7 × 10⁻¹⁶ Ω m² along b, 16.0 along c and 30.2 along a, with a harmonic mean of 17.8."]}, "run_times": {"this_property": ["r²SCAN single point with band energies, 5 runs (12 atoms, 168 k-points): from 9 s (bands at 60 k-points) to 31 s (bands at 320 k-points) on 16 vCPUs, summing to 99 s.", "BoltzTraP2, band interpolation and Boltzmann transport, 3 runs (12 atoms, 6 bands): from 8 s (340 irreducible k-points) to 10 s (60 irreducible k-points) on 4 vCPUs (AMD EPYC), summing to 27 s.", "Together these used 28 vCPU-minutes."]}}